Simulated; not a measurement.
{"formula": "K2HgTeSe", "space_group": "P2_1/m", "property": "electric field gradients and quadrupole couplings", "method": {"name": "r²SCAN+rVV10", "program": "dft", "known_error": "These runs use's own PAW data, which differ from the ground state's."}, "notes": ["The gradients are for atoms at rest. Vzz is the tensor's principal value of largest size. A coupling is the size of eQVzz/h, for the isotope's tabulated quadrupole moment Q (Stone, IAEA, INDC(NDS)-0833, 2021). A site's number counts its element's sites in the structure's order.", "Spin–orbit coupling is left out, which can move the gradients at and beside Hg and Te. In our tests it moved some heavy elements' by next to nothing, and Bi's in Bi₂Se₃ by over half.", "We haven't compared a gradient at Hg with measurement, so the known error doesn't cover it.", "The remaining notes are on the crystal's structure and ground state.", "Without spin–orbit coupling, a narrow gap in r²SCAN+rVV10 of a compound of Sb, Te, Hg or Tl can be too wide as well as too narrow."], "caution": "Some of these results are doubtful; see the notes after them.", "values": {"sites": {"K1": {"Vzz_1e21_V_per_m2": 1.36, "asymmetry": 0.34, "isotope": "39K", "quadrupole_coupling_size_MHz": 1.99, "highest_NQR_line_MHz": 1.01}, "K2": {"Vzz_1e21_V_per_m2": 1.38, "asymmetry": 0.06, "isotope": "39K", "quadrupole_coupling_size_MHz": 2.02, "highest_NQR_line_MHz": 1.01}, "Hg": {"Vzz_1e21_V_per_m2": 40.9, "asymmetry": 0.57, "Vzz_axis": "at 83° to its shortest bond (to Se)", "isotope": "201Hg", "quadrupole_coupling_size_MHz": 383, "highest_NQR_line_MHz": 202}, "Te": {"Vzz_1e21_V_per_m2": 29.3, "asymmetry": 0.81}, "Se": {"Vzz_1e21_V_per_m2": 34.7, "asymmetry": 0.24}}}, "structure": {"cell": {"a": 7.61, "b": 4.69, "c": 9.847, "beta": 98.06}, "sites": [["K", "2e", 0.1518, 0.25, 0.3553], ["K", "2e", 0.2329, 0.25, 0.9232], ["Hg", "2e", 0.5169, 0.25, 0.6807], ["Te", "2e", 0.6938, 0.25, 0.3788], ["Se", "2e", 0.7943, 0.25, 0.8588]], "relaxed_in": "r²SCAN+rVV10", "starting_structure": "a calculated one from the Alexandria database"}, "ground_state": {"method": "r²SCAN+rVV10", "program": "dft", "energy_above_hull_meV_per_atom": 21, "magnetic_order": "none"}, "notes_on_the_results": {"notes": ["Where the asymmetry is near 1, Vzz's sign and axis say little.", "The remaining notes are on the crystal's structure and ground state.", "The crystal's relaxation moved far from the starting structure."]}, "run_times": {"this_property": ["r²SCAN+rVV10 single point with electric field gradients (10 atoms, 120 k-points): 53 s on 4 vCPUs (Intel Xeon)."]}}